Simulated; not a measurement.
{"formula": "CdGaAsS", "space_group": "R3m", "property": "piezoelectric response", "method": {"name": "r²SCAN, from the Berry phases and stresses of strained cells, the Born charges and the vibrations at Γ, at 0 K", "program": "dft", "known_error": "In our tests of r²SCAN on three crystals like wurtzite, d₃₃ was 2 to 20% from the measured one, and a soft crystal's coefficients, or those whose electrons' and atoms' parts largely cancel, can be much further off."}, "notes": ["The coefficients are the independent ones of one domain, in Voigt's notation, with x along a and y in the plane of a and b. e is for a held strain, and d for a free crystal."], "caution": "Some of these results are doubtful; see the notes after them.", "structure": {"cell": {"a": 4.05, "c": 20.212}, "sites": [["Cd", "3a", 0, 0, 0], ["Ga", "3a", 0, 0, 0.4996], ["As", "3a", 0, 0, 0.8709], ["S", "3a", 0, 0, 0.3844]], "relaxed_in": "r²SCAN", "starting_structure": "a calculated one, made by putting other elements into a structure from the Materials Project or the Crystallography Open Database and relaxing it with the learned potential PET-OMat"}, "values": {"largest_longitudinal_e_C_per_m2": 0.13, "largest_longitudinal_d_pC_per_N": 1.4, "largest_shear_d_pC_per_N": 1.9, "size_of_hydrostatic_d_pC_per_N": 0.0, "largest_longitudinal_g_mV_m_per_N": 13.5, "largest_thickness_coupling_k2_percent": 0.1, "largest_shear_thickness_coupling_k2_percent": 0.1, "largest_clamped_film_e31f_C_per_m2": 0.09, "largest_harvesting_figure_GPa": 0.1, "e_C_per_m2": {"e15": 0.03, "e22": 0.0, "e31": 0.05, "e33": -0.13}, "d_pC_per_N": {"d15": 1.5, "d22": -0.1, "d31": 0.7, "d33": -1.4}, "elastic_constants_GPa": {"C11": 111, "C12": 41.7, "C13": 38.8, "C33": 132, "C44": 25.5, "C14": -9.6}}, "ground_state": {"method": "r²SCAN", "program": "dft", "energy_above_hull_meV_per_atom": 12, "magnetic_order": "none"}, "notes_on_the_results": {"notes": ["The longitudinal e is largest in size along c, at −0.13 C/m². Of that, +0.84 comes from the electrons with the atoms held, and −0.97 from the atoms' shifts, to which the vibration at 312 cm⁻¹ (78% S and 21% Ga, by kinetic energy) gives −0.58.", "A plate's most nearly longitudinal thickness vibration has a coupling k² of up to 0.1%, with the plate's normal along c. Along it, the static permittivity with the cell held is 11.3, and the stiffness against stretching is 132 GPa. A shear thickness vibration's k² is up to 0.1%, with the normal along (x, y, z) = (0.00, 0.57, 0.82). Its motion is along (x, y, z) = (0.00, 0.86, −0.51), with an e of 0.07 C/m² in size and a stiffness at zero field of 42.3 GPa. The static permittivity along that normal is 11.4.", "In a film that its substrate holds in the plane, the transverse coefficient e₃₁,f, which is the charge on its faces for a stretch in the plane, is up to 0.09 C/m² in size, with the film's normal along (x, y, z) = (0.00, 0.09, 1.00). With that normal, e₃₁,f is +0.09 C/m² for a stretch along (x, y, z) = (1.00, 0.00, 0.00), against +0.08 for one across that. Of the +0.09, −0.63 comes from the electrons with the atoms held, and +0.72 from the atoms' shifts, to which the vibration at 312 cm⁻¹ (78% S and 21% Ga, by kinetic energy) gives +0.40. The harvesting figure e₃₁,f²/ε is up to 0.1 GPa, with the normal along (x, y, z) = (0.00, 0.09, 1.00), where the film's relative permittivity is 11.3.", "In size, the largest longitudinal d is 1.4 pC/N, along c. The largest voltage coefficient g of a plate with electrodes on its faces, which is d over the free crystal's permittivity, both along its normal, is 13.5 mV m/N, along c. The largest shear coefficient of any cut is 1.9 pC/N in size, with the field along (x, y, z) = (0.00, −0.52, 0.85), and the shear in a plane that contains the field. The hydrostatic coefficient, which is the polarisation that an equal pressure on all sides gives, is 0.0 pC/N in size. For a field along the polar axis, in whichever sense gives the larger result, the least of the three principal strain coefficients is −0.7 pC/N. That is no further from zero than its error of 0.8 pC/N, so its sign isn't settled.", "The electrons' and the atoms' parts largely cancel, so e and the figures that follow from it are rough.", "The remaining notes are on the crystal's structure and ground state.", "At its size, the gap in r²SCAN is typically 20 to 40% too narrow, by our tests, and can be under half the real one."]}, "run_times": {"this_property": ["r²SCAN DFPT Γ-point phonons, permittivity and Born charges with their ground state (4 atoms, 256 k-points, 256-point k-mesh for the density and further k-points of its own for the field's response): 25 s on 16 vCPUs (AMD EPYC).", "r²SCAN single point with Berry-phase polarisation, 5 runs (4 atoms, 11×11×11 k-mesh): 28 s to 1.8 min each on 4 vCPUs, summing to 5.1 min.", "Together these used 27 vCPU-minutes."]}}